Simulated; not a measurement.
{"formula": "Ca2RuNbO6", "space_group": "P2_1/m", "property": "magnetic ground state among collinear orders", "method": {"name": "r²SCAN", "program": "dft", "known_error": "On oxides and halides that come out as metals without a U in our tests, it told rightly whether a magnet has a net moment or is an antiferromagnet in 25 of 44, and gave moments to 32 of 38 that have no magnetic order. Its competing phases and elements may have used one too. Put on one zero, their energies agreed within 0.13 meV per atom in nine of ten, but about one magnetic run in fifty ended in another state."}, "notes": ["The moments are spins alone, and a site's is that within a sphere whose radius is about 0.4 of its atom's shortest bond. That holds only a third to three quarters of a 4d or 5d ion's spin.", "A label such as O2 counts that element's sites, in the structure's order.", "Without a U, r²SCAN can turn an insulating oxide or halide with moments into a metal.", "r²SCAN can give a metal moments that are too large, or that the real one lacks, and can choose the wrong order."], "caution": "Some of these results are doubtful; see the notes after them.", "structure": {"cell": {"a": 5.416, "b": 7.726, "c": 5.629, "beta": 89.99}, "sites": [["Ca", "2e", 0.0122, 0.25, 0.4338], ["Ca", "2e", 0.4811, 0.25, 0.9521], ["Ru", "2a", 0, 0, 0], ["Nb", "2d", 0.5, 0, 0.5], ["O", "2e", 0.5943, 0.25, 0.5295], ["O", "2e", 0.904, 0.25, 0.0256], ["O", "4f", 0.2072, 0.0467, 0.6983], ["O", "4f", 0.3037, 0.0488, 0.2131]], "relaxed_in": "r²SCAN", "starting_structure": "a calculated one from the Open Quantum Materials Database"}, "values": {"magnetic_order": "ferromagnetic", "kind_of_order_is_decided_in_this_method": false, "net_moment_μB_per_formula_unit": 1.0, "magnetisation_T": 0.099, "site_moments_μB": {"Ru": 0.62, "O2": 0.19}, "spin_polarisation_at_fermi_level_percent": -100, "whole_band_gap_of_the_insulating_spin_eV": 0.87, "list_of_orders": [{"order": "parallel spins", "energy_meV_per_magnetic_atom": 0}, {"order": "spins opposed in none of the Ru–Ru pairs at 3.86 Å, all at 5.42 Å and none at 5.63 Å", "energy_meV_per_magnetic_atom": 0.5}, {"order": "spins opposed in none of the Ru–Ru pairs at 3.86 Å, none at 5.42 Å and all at 5.63 Å", "energy_meV_per_magnetic_atom": 0.7}, {"order": "spins opposed in none of the Ru–Ru pairs at 3.86 Å, all at 5.42 Å and all at 5.63 Å", "energy_meV_per_magnetic_atom": 2.1}, {"order": "spins opposed in all of the Ru–Ru pairs at 3.86 Å, all at 5.42 Å and none at 5.63 Å (0.4 μB on Ru)", "energy_meV_per_magnetic_atom": 39}]}, "ground_state": {"method": "r²SCAN", "program": "dft", "energy_above_hull_meV_per_atom": 28}, "notes_on_the_results": {"notes": ["By their coarse meshes of k-points, the list's energies can be several meV off.", "The polarisation is averaged over about 0.1 eV, and is negative since it favours the minority spin.", "The magnetic order is undecided, since the lowest states are too close to rank with confidence. The values are for one of them. The pairs that O bridges at over 140° are Ru–O–Ru at 3.86 Å (149°).", "This is the lowest state found from 14 collinear starts. The list's distances and energies, per Ru, are from rougher runs with fewer k-points, on the structure relaxed from parallel spins. The list leaves out further states, from +35 up.", "It is a half-metal, with its gap in the majority spin.", "The ground state leaves out spin–orbit coupling, which is strong on Ru, and can change or remove the moments, and with them the order and any gap."]}}